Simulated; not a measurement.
{"formula": "HgZn2S3", "space_group": "Fdd2", "property": "piezoelectric response", "method": {"name": "r²SCAN, from the Berry phases and stresses of strained cells, the Born charges and the vibrations at Γ, at 0 K", "program": "dft", "known_error": "In our tests of r²SCAN on three crystals like wurtzite, d₃₃ was 2 to 20% from the measured one, and a soft crystal's coefficients, or those whose electrons' and atoms' parts largely cancel, can be much further off."}, "notes": ["The coefficients are the independent ones of one domain, in Voigt's notation, with x along a and y in the plane of a and b. e is for a held strain, and d for a free crystal. Both change sign in the inverted crystal.", "The values leave out spin–orbit coupling.", "The remaining notes are on the crystal's structure and ground state.", "The gap in r²SCAN is typically 20 to 30% too narrow, by our tests."], "structure": {"cell": {"a": 7.88, "b": 23.652, "c": 11.056}, "sites": [["Hg", "16b", 0.0033, 0.1707, 0], ["Zn", "8a", 0, 0, 0.4993], ["Zn", "8a", 0, 0, 0.9994], ["Zn", "16b", 0.0003, 0.165, 0.4996], ["S", "16b", 0.0012, 0.2584, 0.1338], ["S", "16b", 0.0161, 0.4207, 0.6224], ["S", "16b", 0.0174, 0.0824, 0.617]], "relaxed_in": "r²SCAN", "starting_structure": "a calculated one from the Alexandria database"}, "values": {"largest_longitudinal_e_C_per_m2": 0.36, "largest_longitudinal_d_pC_per_N": 4.8, "largest_shear_d_pC_per_N": 8.4, "size_of_hydrostatic_d_pC_per_N": 0.2, "largest_longitudinal_g_mV_m_per_N": 44.7, "largest_thickness_coupling_k2_percent": 1.0, "largest_shear_thickness_coupling_k2_percent": 2.6, "largest_clamped_film_e31f_C_per_m2": 0.33, "largest_harvesting_figure_GPa": 1.0, "e_C_per_m2": {"e15": -0.29, "e24": 0.32, "e31": -0.33, "e32": 0.3, "e33": -0.01}, "d_pC_per_N": {"d15": -7.7, "d24": 8.4, "d31": -4.3, "d32": 3.9, "d33": 0.2}, "elastic_constants_GPa": {"C11": 114, "C12": 38.5, "C13": 60.4, "C22": 117, "C23": 60.5, "C33": 91.1, "C44": 38.1, "C55": 38.3, "C66": 16.3}}, "ground_state": {"method": "r²SCAN", "program": "dft", "energy_above_hull_meV_per_atom": 21, "magnetic_order": "none"}, "notes_on_the_results": {"notes": ["The longitudinal e is largest in size along (x, y, z) = (0.00, 0.82, 0.57), at +0.36 C/m². Of that, −0.85 comes from the electrons with the atoms held, and +1.21 from the atoms' shifts.", "A plate's most nearly longitudinal thickness vibration has a coupling k² of up to 1.0%, with the plate's normal along (x, y, z) = (0.00, 0.82, 0.57). Along it, the static permittivity with the cell held is 11.7, and the stiffness against stretching is 123 GPa. A shear thickness vibration's k² is up to 2.6%, with the normal along b. Its motion is along (x, y, z) = (0.00, 0.00, 1.00), with an e of 0.32 C/m² in size and a stiffness at zero field of 38.1 GPa. The static permittivity along that normal is 11.5.", "In a film that its substrate holds in the plane, the transverse coefficient e₃₁,f, which is the charge on its faces for a stretch in the plane, is up to 0.33 C/m² in size, with the film's normal along (x, y, z) = (0.00, 0.80, 0.59). With that normal, e₃₁,f is −0.33 C/m² for a stretch along (x, y, z) = (1.00, 0.00, 0.00), against −0.32 for one across that. Of the −0.33, +0.75 comes from the electrons with the atoms held, and −1.08 from the atoms' shifts. The harvesting figure e₃₁,f²/ε is up to 1.0 GPa, with the normal along (x, y, z) = (0.00, 0.81, 0.59), where the film's relative permittivity is 11.8.", "In size, the largest longitudinal d is 4.8 pC/N, along (x, y, z) = (0.00, 0.81, 0.58). The largest voltage coefficient g of a plate with electrodes on its faces, which is d over the free crystal's permittivity, both along its normal, is 44.7 mV m/N, along (x, y, z) = (0.00, 0.82, 0.57). The largest shear coefficient of any cut is 8.4 pC/N in size, with the field along b, and the shear in a plane that contains the field. The hydrostatic coefficient, which is the polarisation that an equal pressure on all sides gives, is 0.2 pC/N in size. For a field along the polar axis, in whichever sense gives the larger result, the least of the three principal strain coefficients is −3.9 pC/N."]}, "run_times": {"this_property": ["r²SCAN DFPT Γ-point phonons, permittivity and Born charges with their ground state (24 atoms, 48 k-points, further k-points of its own for the field's response): 6.1 min on 16 vCPUs (AMD EPYC).", "r²SCAN single point with Berry-phase polarisation, 7 runs (24 atoms, 5×5×5 k-mesh): 24 to 35 s each on 16 vCPUs (AMD EPYC), summing to 3.5 min.", "Together these used 2.6 vCPU-hours."]}}